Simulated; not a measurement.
{"film": "amorphous In–Ga–Zn oxide (In:Ga:Zn = 1:3:2)", "defect": "an oxygen vacancy", "method": "Plane-wave PAW DFT in VASP 6.6.1, with the potentials In_d, Ga_d_GW, Zn, O and H, at 450 eV, in a periodic amorphous cell of about 72 metal atoms, made self-consistent at the one k-point (¼, ¼, ¼). Each run begins with a rough one in PBEsol, which in a charged cell gives a BRMIX warning, as it starts from neutral atoms. Every run is a single point at a structure that r²SCAN relaxed in our DFT code, in a cell that a learned potential had quenched. A defect's structure is a minimum from a search about one site. It needn't be the lowest there, nor its charge the stable one. The cell has one defect for about 100 O, and a uniform background cancels any charge. Its O are matched to the perfect film's by the least movement, which also names any vacant site, and a distance from the defect is from the nearest of that site and its H. r²SCAN and LAK are meta-GGAs, and HSE06 is a screened hybrid. A hyperfine coupling, as ESR or ENDOR sees it, is between the cell's one unpaired electron and a nucleus, with the atoms at rest, scalar relativity and no spin–orbit coupling. It has an isotropic (Fermi contact) part and a dipolar one, and its principal values include both. The core's polarisation is included for O, and left out for the metals. The nuclear g-factors are 5.586 for ¹H, −0.758 for ¹⁷O, 1.231 for ¹¹⁵In, 1.344 for ⁶⁹Ga and 0.350 for ⁶⁷Zn, from PySCF's table. An atom's spin is that within its own sphere, so the atoms' spins add up to less than one, and H's small sphere holds only about 37% of a neutral H atom's. The spread is the share of the atoms over which the spin lies, by the participation ratio of their spins' sizes. The pattern's standard deviation is that in field of all the ESR lines together, resolved splittings included, from the couplings of all the cell's In, Ga and H, taken as those isotopes, over all directions, at a g of 2 and in a much greater field. It isn't one line's width, and where one nucleus gives most of it, ESR may see separate lines. In, Ga and Zn count as bonded to O within 2.65, 2.35 and 2.5 Å, and to H within 2.45, 2.2 and 2.25, and H to O within 1.3.", "film's_making": "The film is modelled by 8 cubic, periodic and stoichiometric cells of 168 atoms, with no surface and no hydrogen of their own. A learned potential cooled each from a melt, at 10 K/ps from 1,900 to 700 K, at no pressure. r²SCAN relaxed the cells to zero pressure, though a cube keeps a shear stress of about 1 GPa, and aged them: it put a vacancy (neutral, and +2) or a proton at each O, or a hydride beside each metal atom, relaxed, undid that and relaxed again, and kept any form that was over 0.04 eV lower with no O–O or metal–metal bond. A wider search can still find lower ones. A sputtered or ALD film isn't made so, and its structure may differ.", "known_errors": "Such a form is almost never the stable one, and many sites have none. Of about 2,100, 99% lay over the mean of the two neighbouring charges in HSE06, and a neutral H atom by 1.7 to 3.2 eV. In eight small radicals in r²SCAN, each element's largest principal values were on average within 3% of those of PySCF with all electrons. In another, whose spin lies in a p orbital of O, r²SCAN's isotropic part there was 50% too large, and HSE06's 4%. At a Zn with spin in its d shell, the core's term that is left out can exceed the isotropic coupling. In six defects' cells in r²SCAN, four k-points moved the largest isotropic coupling by at most 3%, though in three the gap closed, so a larger cell, which wasn't tried, might not hold the electron so. LAK's and HSE06's values are at r²SCAN's structure, and would differ at their own. No second code has repeated a film.", "lab_check": "Against the largest principal values at ten nuclei, of interstitial Zn in ZnSe, H in CaF₂, muonium in MgO and the radicals ZnH, GaO and InO, HSE06's median miss was 5%, with eight within 30%, which passes our bars of 15% and three quarters. r²SCAN's was 5%, and LAK's 6%. But the only Ga and In among them, in GaO and InO, were 46 and 68% too small in HSE06, 30 and 44% in r²SCAN, and 10 and 12% in LAK. We found no measured coupling of a vacancy, or in a film.", "series": "Hyperfine couplings: oxygen vacancies in amorphous In–Ga–Zn oxide (In:Ga:Zn = 1:3:2)", "cell": {"name": "cell 1, site 145, from a later search", "atoms_with_no_defect": "In12 Ga36 Zn24 O96", "side_Å": 12.82, "film's_density_g/cm³": 5.48}, "charge": "+1", "metals_about_the_vacant_site_in_the_perfect_film": "Ga2Zn", "atoms_within_4_Å_of_the_defect_or_described_below,_by_their_numbers_in_this_cell,_xyz_in_Å": "the vacant site: 0.00 0.00 0.00; O 134: -1.17 0.84 -0.02; Ga 39: 1.42 -0.37 0.56; Zn 52: -1.18 -0.80 -1.20; Ga 43: -1.70 0.60 1.72; O 126: 1.17 -0.14 2.39; O 111: 2.72 0.79 -0.03; O 78: -1.76 -1.22 2.02; Ga 19: -1.32 2.60 -0.66; O 143: 2.29 -2.00 0.38; O 121: -0.55 -2.84 -1.24; O 136: -1.18 -0.31 -3.08; O 79: 0.28 3.08 -1.40; O 129: -2.88 -1.80 -0.61; In 7: 2.13 2.74 -0.35; In 10: 0.01 -1.84 3.12; O 86: -1.17 1.69 3.05; In 3: 2.84 0.22 3.79; Zn 69: 4.56 0.95 0.69", "about_this_form": ["In r²SCAN this form's highest filled level lies over the conduction edge or within 0.6 eV of it, so in a larger cell the band may take its electrons."], "electrons": "one more than O²⁻, OH⁻, H⁻ and H₂ need", "spin's_spread": {"r²SCAN": 0.035, "LAK": 0.034, "HSE06": 0.028}, "atom_with_the_most_spin_in_its_sphere": {"r²SCAN": "Ga 39", "LAK": "Ga 39", "HSE06": "Ga 39"}, "nuclei,_which_are_any_H_and_the_atoms_with_the_most_spin_or_contact_density": [{"nucleus": "⁶⁹Ga of atom 39", "neighbours": "O at 1.83, 1.86 and 1.86 Å; nearest metal Ga at 3.11 Å", "from_the_defect_Å": 1.57, "in_the_perfect_film": "O at 1.80, 1.82, 1.83 and 1.84 Å; nearest metal Ga at 3.04 Å", "moved_from_there_Å": 0.23, "spin_in_s,_p_and_d": {"r²SCAN": "0.133 0.110 0.001", "LAK": "0.140 0.111 -0.001", "HSE06": "0.143 0.115 0.004"}, "isotropic_coupling_MHz": {"r²SCAN": 2600, "LAK": 2771, "HSE06": 2773}, "principal_values_MHz": {"r²SCAN": [2532, 2533, 2734], "LAK": [2697, 2698, 2917], "HSE06": [2701, 2702, 2917]}}, {"nucleus": "¹⁷O of atom 134", "neighbours_(and_how_many_O_each_metal_has)": "Ga at 1.83 Å (4 O), Ga at 1.87 Å (4 O), Zn at 2.02 Å (4 O)", "from_the_defect_Å": 1.45, "in_the_perfect_film": "Ga at 1.85 Å (4 O), Ga at 1.87 Å (4 O), Ga at 1.94 Å (5 O)", "moved_from_there_Å": 1.24, "spin_in_s,_p_and_d": {"r²SCAN": "0.012 0.039 0.000", "LAK": "0.012 0.046 0.000", "HSE06": "0.013 0.038 0.000"}, "isotropic_coupling_MHz": {"r²SCAN": -110, "LAK": -115, "HSE06": -116}, "principal_values_MHz": {"r²SCAN": [-102, -102, -126], "LAK": [-106, -107, -131], "HSE06": [-108, -108, -132]}}, {"nucleus": "¹⁷O of atom 143", "neighbours_(and_how_many_O_each_metal_has)": "Ga at 1.86 Å (3 O), Ga at 1.87 Å (4 O), Ga at 1.88 Å (4 O)", "from_the_defect_Å": 3.07, "in_the_perfect_film": "Ga at 1.83 Å (4 O), Ga at 1.88 Å (4 O), Ga at 1.88 Å (4 O)", "moved_from_there_Å": 0.05, "spin_in_s,_p_and_d": {"r²SCAN": "0.008 0.037 0.000", "LAK": "0.008 0.041 0.000", "HSE06": "0.009 0.037 0.000"}, "isotropic_coupling_MHz": {"r²SCAN": -72.4, "LAK": -73.7, "HSE06": -76.3}, "principal_values_MHz": {"r²SCAN": [-64.5, -64.8, -87.8], "LAK": [-65.6, -65.8, -89.7], "HSE06": [-68.2, -68.5, -92.3]}}, {"nucleus": "⁶⁷Zn of atom 52", "neighbours": "O at 1.94, 2.02, 2.05 and 2.13 Å; nearest metal Ga at 2.95 Å", "from_the_defect_Å": 1.86, "in_the_perfect_film": "O at 1.92, 1.94, 2.04 and 2.08 Å; nearest metal Ga at 2.90 Å", "moved_from_there_Å": 0.18, "spin_in_s,_p_and_d": {"r²SCAN": "0.011 0.008 0.006", "LAK": "0.009 0.007 0.007", "HSE06": "0.012 0.010 0.005"}, "isotropic_coupling_MHz": {"r²SCAN": 49.0, "LAK": 41.6, "HSE06": 53.1}, "principal_values_MHz": {"r²SCAN": [46.2, 47.1, 53.7], "LAK": [38.5, 39.4, 46.8], "HSE06": [50.1, 51.1, 58.0]}}, {"nucleus": "¹¹⁵In of atom 3", "neighbours": "O at 2.09, 2.10, 2.12, 2.20 and 2.33 Å; nearest metal Zn at 2.90 Å", "from_the_defect_Å": 4.74, "in_the_perfect_film": "O at 2.06, 2.10, 2.12, 2.16 and 2.32 Å; nearest metal Zn at 2.96 Å", "moved_from_there_Å": 0.13, "spin_in_s,_p_and_d": {"r²SCAN": "0.012 0.004 0.001", "LAK": "0.011 0.004 0.001", "HSE06": "0.012 0.004 0.001"}, "isotropic_coupling_MHz": {"r²SCAN": 377, "LAK": 314, "HSE06": 338}, "principal_values_MHz": {"r²SCAN": [372, 373, 386], "LAK": [310, 310, 324], "HSE06": [332, 333, 348]}}, {"nucleus": "⁶⁷Zn of atom 69", "neighbours": "O at 1.93, 1.99, 2.06, 2.11 and 2.14 Å; nearest metal Ga at 2.81 Å", "from_the_defect_Å": 4.71, "in_the_perfect_film": "O at 1.94, 1.94, 1.95, 2.08 and 2.25 Å; nearest metal Ga at 2.76 Å", "moved_from_there_Å": 0.07, "spin_in_s,_p_and_d": {"r²SCAN": "0.005 0.002 0.001", "LAK": "0.005 0.003 0.001", "HSE06": "0.005 0.002 0.001"}, "isotropic_coupling_MHz": {"r²SCAN": 24.7, "LAK": 23.2, "HSE06": 22.3}, "principal_values_MHz": {"r²SCAN": [24.0, 24.2, 25.8], "LAK": [22.5, 22.7, 24.5], "HSE06": [21.7, 21.9, 23.4]}}], "ESR_pattern's_standard_deviation_mT": {"whole": {"r²SCAN": 111.8, "LAK": 115.8, "HSE06": 116.5}, "without_the_nucleus_that_adds_most": {"r²SCAN": 41.3, "LAK": 33.9, "HSE06": 36.0}}, "run_times": ["r²SCAN single point with spin, and hyperfine couplings, in VASP (167 atoms): 2,572 s on 16 vCPUs (AMD EPYC).", "LAK single point with spin, and hyperfine couplings, in VASP (167 atoms): 1,593 s on 16 vCPUs (Intel Xeon).", "HSE06 single point with spin, and hyperfine couplings, in VASP (167 atoms): 4,394 s on 32 vCPUs (AMD EPYC)."]}